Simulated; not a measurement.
{"formula": "Zr2PTe", "space_group": "P6_3/mmc", "property": "relaxed structure and formation energy", "method": {"name": "r²SCAN", "program": "dft", "known_error": "On compounds other than oxides and halides in our tests, it missed measured formation enthalpies by 0.06 eV per atom and volumes by 1.6% on average. Its competing phases and elements may have used any of our builds. Put on one zero, their energies agreed within 0.13 meV per atom in nine of ten, but about one magnetic run in fifty ended in another state."}, "notes": ["A learned potential took the relaxation's first steps, and DFT finished it. No distortion of lower symmetry was looked for, except any that an order of spins or orbitals brings, so the crystal may be unstable against one.", "The values with spin–orbit coupling rest on a further run, with no atom moved. All the others leave it out.", "The hull is built from a list of measured and predicted phases of these elements, in the same method. Most of those were relaxed by a learned potential and then loosely by DFT, which in a few left the potential's cell as it was.", "In our tests the cohesive energies of 22 transition metals missed by 0.4 eV per atom on average, and a compound carries its elements' errors in proportion.", "The states at the Fermi level are averaged over about 0.1 eV."], "values": {"formation_energy_eV_per_atom": -1.374, "energy_above_hull_meV_per_atom": 0, "cohesive_energy_eV_per_atom": 5.63, "band_gap_eV": 0.0, "states_at_fermi_level_per_eV_per_atom": 0.38, "unenhanced_sommerfeld_coefficient_mJ_per_K2_per_mol_of_atoms": 0.9, "density_g_per_cm3": 6.55, "volume_Å3_per_atom": 21.62, "magnetic_order": "none", "formation_energy_with_spin_orbit_eV_per_atom": -1.37, "band_gap_with_spin_orbit_eV": 0.0, "states_at_fermi_level_with_spin_orbit_per_eV_per_atom": 0.38, "dimensions_of_bonding": 3, "is_polar": false, "nearest_neighbours_Å": {"Zr–P": 2.58, "Zr–Te": 3.02}, "neighbours": {"Zr": "3 P at 2.58 Å, 3 Te at 3.02 Å and 3 Zr at 3.39 Å [ZrP₃Te₃ octahedron, angles 80 to 98°]", "P": "6 Zr at 2.58 Å", "Te": "6 Zr at 3.02 Å"}, "lowest_mixture_of_other_formulas": [{"formula": "Zr4PTe4", "space_group": "C2/m", "share_of_atoms": 0.562, "formation_energy_eV_per_atom": -1.223, "structure_is_by_analogy": true}, {"formula": "Zr3P2", "space_group": "Pnma", "share_of_atoms": 0.312, "formation_energy_eV_per_atom": -1.387, "structure_is_by_analogy": true}, {"formula": "ZrP", "space_group": "P6_3/mmc", "share_of_atoms": 0.125, "formation_energy_eV_per_atom": -1.557, "structure_is_from": "the Materials Project"}], "energy_above_that_mixture_meV_per_atom": -57}, "structure": {"cell": {"a": 3.901, "c": 13.12}, "sites": [["Zr", "4f", "1/3", "2/3", 0.5964], ["P", "2a", 0, 0, 0], ["Te", "2c", "1/3", "2/3", 0.25]], "relaxed_in": "r²SCAN", "before_relaxation": {"source": "a guess, made by putting other elements into another crystal's structure, and relaxing or resizing it with learned potentials", "space_group": "P6_3/mmc", "cell": {"a": 3.89, "c": 13.193}, "sites": [["Zr", "4f", "1/3", "2/3", 0.597], ["P", "2a", 0, 0, 0], ["Te", "2c", "1/3", "2/3", 0.25]]}}, "notes_on_the_results": {"notes": ["Through its 3 P and 3 Te, Zr shares a face with 1 Zr, edges with 9 Zr, and corners with 9 Zr (Zr–P/Te–Zr 136 to 180°).", "The formation energy is relative to ω-Zr (lower in r²SCAN than its usual form), black P (measured enthalpies usually start from red P or else from white P, which lies higher) and trigonal Te.", "An estimate puts this formula's other structure higher. It rests on a stored DFT result in the DFT code's r²SCAN+rVV10, shifted by a fit to the scale of the DFT code's r²SCAN. Only the shift depends on a structure that a learned potential relaxed. The nearest is in space group R3m, and is estimated to lie about 80 meV per atom higher.", "The relaxed crystal is itself among the listed phases, one built by analogy with a form of Zr₂CS.", "No lower state came from starting with parallel spins."]}, "run_times": {"relaxation_and_ground_state": ["The learned potential PET-MAD, first guess at the structure, which DFT may not use (8 atoms): 10 s on 4 vCPUs (AMD EPYC).", "r²SCAN single point, 5 runs (8 atoms): from 6 s (243 k-points, light settings) to 11 s (676 k-points) on 4 vCPUs (AMD EPYC), summing to 42 s.", "r²SCAN relaxation (8 atoms, 300 k-points, 5 steps): 13 s on 4 vCPUs (AMD EPYC).", "r²SCAN single point with band energies (8 atoms, 300 k-points, bands at 123 k-points): 14 s on 4 vCPUs (AMD EPYC).", "r²SCAN single point with density of states (8 atoms, 192 k-points, 1,536-point k-mesh for the density of states): 15 s on 4 vCPUs (AMD EPYC).", "r²SCAN+SOC single point with density of states (8 atoms, 192 k-points, 1,536-point k-mesh for the density of states): 15 s on 16 vCPUs (AMD EPYC).", "Together these used 10 vCPU-minutes."]}}